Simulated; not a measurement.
{"formula": "Ag2V2O7", "space_group": "Fdd2", "property": "refractive index and optical absorption", "method": {"name": "r²SCAN by independent particles, moved to HSE06's gap, without excitons, local fields, phonons or spin–orbit coupling", "program": "dft", "known_error": "We have no test on magnets, and in our tests on 54 other crystals with direct gaps over 1.2 eV, it missed the refractive index measured below the gap by 3% on average."}, "notes": ["The onsets share the error of HSE06's gap. We have no test on such magnets, and in our tests on 44 magnetic insulators of 3d metals HSE06 missed the measured gap by 0.7 eV on average.", "Coordinates of k are in the reciprocal axes of the conventional cell.", "The remaining notes are on the crystal's structure and ground state.", "r²SCAN can choose the wrong magnetic order, or give one to a crystal that really has none."], "caution": "Some of these results are doubtful; see the notes after them.", "values": {"refractive_index_at_long_wavelengths": 2.54, "electronic_permittivity": 6.46, "refractive_index_at_589_nm": 4.03, "refractive_index_at_589_nm_by_polarisation": {"along a": 4.18, "along b": 3.6, "along c": 4.33}, "birefringence_at_long_wavelengths": 0.27, "birefringence_at_589_nm": 0.734, "abbe_number": null, "onset_of_direct_absorption_at_1_per_μm_eV": 1.93, "onset_above_band_gap_eV": 0.04, "onset_of_direct_absorption_at_10_per_μm_eV": 1.96, "direct_absorption_at_589_nm_per_μm": 43, "efficiency_of_an_ideal_solar_cell_0.5_μm_thick_by_direct_absorption_percent": 21.3}, "structure": {"cell": {"a": 8.463, "b": 22.087, "c": 6.755}, "sites": [["Ag", "16b", 0.0976, 0.0774, 0], ["V", "16b", 0.1024, 0.3008, 0.7327], ["O", "8a", 0, 0, 0.4033], ["O", "16b", 0.0623, 0.2386, 0.2782], ["O", "16b", 0.0732, 0.3518, 0.537], ["O", "16b", 0.0822, 0.0853, 0.6882]], "relaxed_in": "r²SCAN", "starting_structure": "a guess, made by putting other elements into another crystal's structure, and relaxing or resizing it with learned potentials"}, "ground_state": {"method": "r²SCAN", "program": "dft", "energy_above_hull_meV_per_atom": 63, "magnetic_order": "antiferromagnetic"}, "notes_on_the_results": {"notes": ["Every transition is moved up by 1.29 eV, which makes the least direct gap 1.93 eV, as in HSE06. The band gap in HSE06 is 1.90 eV, and without phonons nothing is absorbed between the two.", "The transition across r²SCAN's least direct gap, at a point near k = (0.04, 0.08, 0.64), is weak: its Kane energy 2|p|²/m is 0.03 eV, as a mean over polarisations (0.09 along a, 0.00 along b and 0.00 along c). No transition at that point up to 3.0 eV higher has a mean Kane energy of 1 eV. But absorption is strong just above that gap, so the transition across the least direct gap doesn't describe the edge.", "Up to 9 eV, the mean ε₂, smoothed by 0.1 eV, has peaks of 12 at 2.1 eV, 4.1 at 2.8 eV, 4.2 at 4.3 eV and 6.0 at 6.0 eV.", "Light of 589 nm lies above the direct gap, so the index there is the real part of a complex one, which we haven't tested and which can change fast with the wavelength. The mean index doesn't rise from 656 nm to 486, where it is 3.72 and 2.39, so it has no Abbe number.", "Sunlight (AM1.5G) offers 17.1 mA/cm² above the band gap of 1.90 eV, of which a film 500 nm thick on a mirror, with no reflection at its front, absorbs 14.6. With only the radiative loss of a perfect absorber with that gap, a film's efficiency would be 21.3%. That is as uncertain as the absorption near the edge.", "The shift exceeds the gap that it corrects, so the strength of the absorption near the edge is uncertain. Where that absorption is strong, the index is uncertain too, even at long wavelengths. In a magnet one shift for all transitions is crude, and those within an ion's own shell, which colour many such crystals, are missing.", "The remaining notes are on the crystal's structure and ground state.", "Another structure of this formula, one built by analogy with a form of Cu₂V₂O₇, in space group C2/c, lies 9 meV per atom below the crystal.", "Without a U, the gap in r²SCAN of a compound with moments on an open d shell can be several times too narrow."]}, "run_times": {"this_property": ["HSE06 single point with band energies (22 atoms, 25 k-points, bands at 7 k-points, spin-polarised): 3.5 min on 16 vCPUs (Intel Xeon).", "r²SCAN single point with independent-particle optics (22 atoms, 135 k-points, 194 bands, k·p interpolation between the k-points, spin-polarised): 3.1 min on 16 vCPUs (Intel Xeon).", "r²SCAN single point with independent-particle optics (22 atoms, 135 k-points, 1 k-point for the optics, 49 empty bands, spin-polarised): 2.1 min on 16 vCPUs (Intel Xeon).", "Together these used 2.3 vCPU-hours."]}}